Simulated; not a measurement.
{"formula": "Ca2NF", "space_group": "Fd-3m", "property": "point defect", "of": {"defect": "C on N's site"}, "method": {"name": "HSE06 supercell at one k-point, with the atoms held where r²SCAN left them after a search in PBEsol, and corrected for its size", "program": "VASP 6.6.1, with our DFT code for the band gap and the permittivities, and pydefect 0.10.1 for the correction", "known_error": "Only two deep acceptors' levels were checked, which were 0.06 and 0.13 eV deeper than measured."}, "notes": ["Each charge's spin was chosen at a k-point that splits degenerate levels, and in PBEsol unless another came close there, so a higher one may be the true one. Only the nearest neighbours are listed, so longer bonds may be left out.", "The remaining notes are on the crystal's structure and ground state.", "The gap in r²SCAN is typically 20 to 30% too narrow, by our tests."], "caution": "Some of these results are doubtful; see the notes after them.", "values": {"host_band_gap_eV": 3.0, "stable_charges": null, "transition_levels": [{"charges": "+2/+1", "above_valence_band_eV": null, "below_conduction_band_eV": null}, {"charges": "+1/0", "above_valence_band_eV": 1.06, "below_conduction_band_eV": 1.93}, {"charges": "0/-1", "above_valence_band_eV": 2.06, "below_conduction_band_eV": 0.94}]}, "structure": {"origin_choice": 2, "cell": {"a": 9.93}, "sites": [["Ca", "32e", 0.2396, 0.2396, 0.2396], ["N", "16c", 0, 0, 0], ["F", "16d", 0.5, 0.5, 0.5]], "relaxed_in": "r²SCAN", "starting_structure": "a calculated one from the Open Quantum Materials Database"}, "ground_state": {"method": "r²SCAN", "program": "our DFT code", "energy_above_hull_meV_per_atom": 0, "magnetic_order": "none"}, "notes_on_the_results": {"notes": ["Charges from +3 to −1 were calculated, in a supercell of 64 atoms whose images lie 9.9 Å apart. There, at one mean-value k-point, away from Γ, VASP relaxed 17 defect structures with PBEsol, and then, with r²SCAN, the best at each charge that the defect held. A relaxation stops, often at its first step in the second functional, once it is predicted to gain under 4 meV more in the first or 8 meV in the second, and that gain is counted. One that runs out of steps may have up to 50 meV left. The size correction (after Kumagai and Oba) uses a static permittivity of 17.0.", "VASP then ran HSE06 on four of the defect's structures and on the perfect cell, with the atoms held. Those are the states that were stable in r²SCAN or might become so, and the hybrid hasn't tested any other charge. The valence-band top is the perfect cell's highest level, moved by r²SCAN's step from its k-point to the true top, and the gap of 3.0 eV is HSE06's by our DFT code.", "The study in r²SCAN has these doubts. At a charge of +2, but for the move of the valence-band top to HSE06's, holes are bound hardly more deeply than in the perfect crystal, if at all, and may lie on the host. So that charge isn't counted. Whether a charge more positive than +1 is stable isn't known, since that turns on an energy that this method can't give. The hybrid ran only on its structures, so a level beside a charge of +2 isn't settled here either.", "As the Fermi level rises through the gap, the defect's charge seems to go from +2 to +1, then 0, then −1. (+2/+1) isn't settled, and came out 0.12 eV above the valence-band top and 2.87 eV below the conduction-band bottom. (+1/0) lies 1.06 eV above the valence-band top and 1.93 eV below the conduction-band bottom. (0/−1) lies 2.06 eV above the valence-band top and 0.94 eV below the conduction-band bottom.", "Counting from the valence-band top, the study from r²SCAN's energies, in the same gap, has (+2/+1) at 0.37 eV; (+1/0) at 1.07 eV; (0/−1) at 2.10 eV. Not all of that study's levels are settled.", "At a charge of −1, it has 6 Ca at 2.41 Å, where N had 6 Ca at 2.38 Å. At a charge of 0, with one unpaired electron and 67% of the atoms' spin on one C, it has 6 Ca at 2.44 to 2.47 Å, where N had 6 Ca at 2.38 Å. At a charge of +1, with two unpaired electrons and 68% of the atoms' spin on one C, it has 6 Ca at 2.52 Å, where N had 6 Ca at 2.38 Å. At a charge of +2, with three unpaired electrons and 58% of the atoms' spin on one C, it has 6 Ca at 2.56 Å, where N had 6 Ca at 2.38 Å.", "That near the valence-band top, and at so high a charge, (+2/+1) may not lie in the gap at all, given the error of the correction for the cell's size.", "HSE06 often makes so wide a gap too narrow, by a few tenths of an eV or, in the widest, by over 2 eV, so levels may lie further from one edge or both than is given, and one just inside the true gap may be missed.", "Another form of this crystal is 4 meV per atom lower, so this one may be unstable to a distortion that this supercell can't hold."]}, "run_times": {"this_property": ["Our DFT code, r²SCAN single point (16 atoms, 4×4×4 k-mesh): 9 s on 4 vCPUs (AMD EPYC).", "Our DFT code, HSE06 single point (16 atoms, 4×4×4 k-mesh): 20 s on 16 vCPUs (AMD EPYC).", "Our DFT code, r²SCAN single point with band energies (16 atoms, 4×4×4 k-mesh, bands at 4 k-points): 9 s on 4 vCPUs (AMD EPYC).", "Our DFT code, r²SCAN DFPT Γ-point phonons, permittivity and Born charges with their ground state (16 atoms, 4×4×4 k-mesh, further k-points of its own for the field's response): 19 s on 16 vCPUs (AMD EPYC).", "pydefect, finite-size charge corrections, 22 runs: 2 to 4 s each on 4 vCPUs, summing to 48 s.", "Its runs, timed or not, include those on the perfect crystal, and the semilocal search for the defect's structures."]}}